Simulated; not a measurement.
{"formula": "Ba2F5", "space_group": "Ibam", "property": "phonon spectrum", "method": {"name": "harmonic phonons by finite displacements in r²SCAN", "program": "Our DFT code for the forces and phonopy 4.13 for the interpolation, with our own scripts for the force constants and sums", "known_error": "In our tests of r²SCAN, 11 of 136 crystals with a measured structure had an imaginary mode, and in 7 crystals whose lowest mode was at 20i to 73i cm⁻¹, VASP's lay within 9 cm⁻¹ of it."}, "notes": ["The force constants are from frozen waves at 5 distinct wavevectors, on a superlattice that is at least 9 Å across.", "The electrons are smeared by 0.15 eV, which weakens any anomaly that comes from the Fermi surface.", "The zone's boundary is listed only where a wave doubles the cell.", "The k-points can move a metal's low modes far: in our tests a denser mesh raised one by half in one metal, and made a large imaginary one real in another.", "The spectrum is that of this magnetic state, and weak moments that the real metal lacks could hide an instability.", "The dispersion's lines are in the reciprocal axes of the conventional cell, and run from Γ up to the wave that doubles the primitive cell. A point with * is interpolated, which is least sure for the lowest branches, and can make a real mode imaginary. On a superlattice under 10 Å across, a low mode with * can be off by half or more, as one was in our test of HfVGe.", "A negative frequency is an imaginary one.", "Wavevectors q are in the reciprocal axes of the conventional cell. After ≡ comes the shortest equivalent one.", "The remaining notes are on the crystal's structure and ground state.", "r²SCAN can give a metal moments that are too large, or that the real one lacks, and can choose the wrong order."], "caution": "Some of these results are doubtful; see the notes after them.", "structure": {"cell": {"a": 6.994, "b": 13.759, "c": 4.93}, "sites": [["Ba", "8j", 0.231, 0.3824, 0], ["F", "4a", 0, 0, 0.25], ["F", "8g", 0, 0.2369, 0.25], ["F", "8j", 0.1428, 0.5748, 0]], "relaxed_in": "r²SCAN", "starting_structure": "a calculated one from the Alexandria database"}, "values": {"has_imaginary_modes": true, "most_imaginary_frequency_cm-1": -82, "most_imaginary_at": "q = (1/2, 0, 1/2)", "highest_frequency_cm-1": 314, "optical_frequencies_at_gamma_cm-1": [74, 79, 82, 88, 97, 107, 109, 111, 112, 113, 131, 141, 149, 151, 156, 162, 165, 166, 173, 182, 183, 183, 183, 195, 202, 208, 211, 215, 224, 224, 225, 238, 245, 257, 258, 260, 264, 275, 280], "frequencies_at_zone_boundary_cm-1": {"q = (1/2, 0, 1/2)": [-82, -82, -70, -70, 24, 24, 78, 78, 93, 93, 109, 109, 115, 115, 138, 138, 148, 148, 155, 155, 169, 169, 178, 178, 182, 182, 188, 188, 191, 191, 208, 208, 216, 216, 221, 221, 244, 244, 300, 300, 311, 311], "q = (0, 1/2, 1/2)": [-77, -77, -69, -69, 15, 15, 77, 77, 95, 95, 104, 104, 130, 130, 137, 137, 137, 137, 153, 153, 168, 168, 174, 174, 186, 186, 188, 188, 200, 200, 206, 206, 218, 218, 220, 220, 232, 232, 303, 303, 311, 311], "q = (0, 0, 1) ≡ (0, 1, 0)": [44, 45, 57, 63, 70, 72, 83, 99, 108, 109, 111, 111, 116, 124, 142, 144, 150, 155, 156, 171, 183, 183, 187, 189, 194, 194, 201, 202, 205, 212, 214, 216, 224, 236, 236, 238, 240, 245, 258, 260, 280, 281], "q = (1/2, 1/2, 0)": [50, 53, 56, 66, 75, 82, 83, 93, 97, 99, 105, 114, 116, 117, 142, 150, 153, 160, 162, 163, 173, 179, 181, 185, 189, 189, 200, 201, 206, 207, 209, 228, 228, 234, 245, 245, 254, 257, 258, 261, 262, 284]}, "dispersion_cm-1": {"(ζ, 0, 0)": {"ζ = 0": [0, 0, 0, 74, 79, 82, 88, 97, 107, 109, 111, 112, 113, 131, 141, 149, 151, 156, 162, 165, 166, 173, 182, 183, 183, 183, 195, 202, 208, 211, 215, 224, 224, 225, 238, 245, 257, 259, 260, 264, 275, 280], "ζ = 1/2*": [48, 51, 59, 71, 72, 78, 87, 91, 94, 101, 106, 112, 116, 117, 142, 151, 153, 159, 162, 164, 171, 180, 182, 185, 189, 189, 199, 200, 202, 207, 217, 220, 228, 234, 245, 248, 254, 257, 258, 258, 262, 284], "ζ = 1": [44, 45, 57, 63, 70, 72, 83, 99, 108, 109, 111, 111, 116, 124, 142, 144, 150, 155, 156, 171, 183, 183, 187, 189, 194, 194, 201, 202, 205, 212, 214, 216, 224, 236, 236, 238, 240, 245, 258, 260, 280, 281]}, "(0, ζ, 0)": {"ζ = 0": [0, 0, 0, 74, 79, 82, 88, 97, 107, 109, 111, 112, 113, 131, 141, 149, 151, 156, 162, 165, 166, 173, 182, 183, 183, 183, 195, 202, 208, 211, 215, 224, 224, 225, 238, 245, 257, 259, 260, 264, 275, 280], "ζ = 1/2*": [27, 27, 45, 69, 74, 75, 85, 103, 107, 109, 109, 112, 115, 127, 141, 145, 152, 153, 161, 168, 175, 183, 183, 185, 185, 190, 194, 201, 208, 209, 212, 224, 224, 228, 238, 245, 246, 256, 258, 260, 278, 281], "ζ = 1": [44, 45, 57, 63, 70, 72, 83, 99, 108, 109, 111, 111, 116, 124, 142, 144, 150, 155, 156, 171, 183, 183, 187, 189, 194, 194, 201, 202, 205, 212, 214, 216, 224, 236, 236, 238, 240, 245, 258, 260, 280, 281]}, "(0, 0, ζ)": {"ζ = 0": [0, 0, 0, 74, 79, 82, 88, 97, 107, 109, 111, 112, 113, 131, 141, 149, 151, 156, 162, 165, 166, 173, 182, 183, 183, 183, 195, 202, 208, 211, 215, 224, 224, 225, 238, 245, 257, 259, 260, 264, 275, 280], "ζ = 1/2*": [-76, -74, -72, -70, 14, 29, 74, 74, 95, 98, 103, 106, 129, 130, 135, 135, 136, 142, 151, 153, 169, 172, 172, 173, 181, 184, 190, 192, 197, 203, 206, 209, 213, 219, 220, 221, 231, 232, 302, 305, 309, 313], "ζ = 7/12*": [-78, -77, -60, -50, -16, 54, 82, 83, 95, 98, 104, 106, 128, 130, 131, 132, 133, 144, 151, 152, 171, 172, 173, 175, 183, 188, 192, 194, 197, 202, 202, 211, 212, 219, 221, 224, 230, 234, 302, 302, 304, 312], "ζ = 1": [44, 45, 57, 63, 70, 72, 83, 99, 108, 109, 111, 111, 116, 124, 142, 144, 150, 155, 156, 171, 183, 183, 187, 189, 194, 194, 201, 202, 205, 212, 214, 216, 224, 236, 236, 238, 240, 245, 258, 260, 280, 281]}}, "density_of_states": {"bin_width_cm-1": 20, "percent_of_modes": [1, 2, 3, 5, 6, 9, 6, 9, 9, 14, 9, 9, 5, 2, 4, 3], "percent_imaginary": 4.4}, "mean_frequency_cm-1": null, "zero_point_energy_meV_per_atom": null, "vibrational_entropy_J_per_K_mol_atoms": null, "isochoric_heat_capacity_J_per_K_mol_atoms": null}, "ground_state": {"method": "r²SCAN", "program": "our DFT code", "energy_above_hull_meV_per_atom": 19, "magnetic_order": "ferromagnetic", "kind_of_order_is_decided_in_this_method": false}, "notes_on_the_results": {"notes": ["The imaginary modes weren't calculated again with more k-points, although too few can make one where the bands are steep.", "There are imaginary modes at 2 of the 5 wavevectors that were calculated. The lowest calculated mode is 82i cm⁻¹ at q = (1/2, 0, 1/2). It has 63% of its kinetic energy on F and 37% on Ba. F moves furthest. So in r²SCAN the crystal would distort at 0 K, but that functional can invent such a mode in a magnetic metal. In our test it gave a stable ferromagnet (hcp Co) a mode of about 250i cm⁻¹ in two codes, where PBEsol has a real one at 266 cm⁻¹.", "The sums over the modes don't count as values, since they need every mode to be real. With every imaginary mode, which is 4.4% of all, taken as a real one of the same size, the sums over the zone give a mean frequency of 164 cm⁻¹, a zero-point energy of 30.4 meV per atom, and at 298 K an entropy of 34.9 and a heat capacity of 23.5 J/(K·mol of atoms).", "It's calculated as a metal, without LO–TO splitting, so if the real crystal has a gap, the top of each band of modes may be too low.", "The forces are those of its calculated ferromagnetic order at 0 K.", "The remaining notes are on the crystal's structure and ground state.", "The magnetic order is undecided, since the lowest states are too close to rank with confidence.", "The crystal's carriers and moments are those of holes in its anions' p bands. A functional without exact exchange spreads such holes too far, and so can a hybrid on the same symmetric structure. A real crystal would probably trap them, on single anions or in bonds between two, and not be a magnetic metal."]}, "run_times": {"this_property": ["Our DFT code, r²SCAN single point, 58 runs (spin-polarised): from 14 s (14 atoms, 192 k-points) to 76 s (28 atoms, 96 k-points) on 16 vCPUs (AMD EPYC), summing to 46 min.", "phonopy, phonon spectrum and thermal properties from given force constants (14 atoms): 3 s on 4 vCPUs (Intel Xeon).", "phonopy, phonon density of states from given force constants (14 atoms): 2 s on 4 vCPUs (Intel Xeon).", "phonopy, phonon dispersion from given force constants (14 atoms): 1 s on 4 vCPUs (Intel Xeon).", "Together these used 12 vCPU-hours."]}}